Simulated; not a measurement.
{"formula": "TmTe", "space_group": "Fm-3m", "property": "the optical frequencies, with the atoms that move in each", "method": {"name": "lattice dynamics at Γ, starting from the crystal as relaxed in HSEsol", "program": "Our DFT code for the ground state", "in_general": "The harmonic frequencies at the zone centre of the primitive cell are calculated in the ground state's own method and magnetic order, for a metal or an insulator. They leave out the longitudinal shift, anharmonicity and the rest of the zone, so they can't show that a crystal is stable. Against 15 or more crystals' measurements, r²SCAN's and HSE06's highest frequency was typically 2 or 3% off, more if soft. Our DFT code gives the force constants, or VASP the forces on displaced atoms, from which our own scripts take them. The scripts impose the crystal's symmetry and the acoustic sum rule, and find the modes.", "caveats": ["Its ground states have the 4f electrons of Tm in the valence, without multiplets, so a moment is a spin moment alone. The real Tm²⁺ ion also has a larger orbital moment."]}, "structure": {"cell": {"a": 6.325}, "sites": [["Tm", "4a", 0, 0, 0], ["Te", "4b", 0.5, 0.5, 0.5]], "relaxed_in": "HSEsol", "starting_structure": "a measured one from the Crystallography Open Database"}, "values": {"lowest_optical_vibration_at_Γ_in_cm⁻¹": null, "highest_vibration_at_Γ_without_the_longitudinal_shift_in_cm⁻¹": null}, "notes_on_the_results": {"notes": ["Optical vibrations: no result. Its electrons found their state only from a start with a U, so the response's own runs could settle in another."]}}